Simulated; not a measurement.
{"formula": "HfS3", "space_group": "Cmcm", "property": "point defect", "of": {"defect": "Se on S's site", "site": ["S", "8g", 0.2042, 0.9111, 0.25]}, "method": {"name": "HSE06 supercell at one k-point, with the atoms held where r²SCAN+rVV10 left them after a search in PBEsol, and corrected for its size", "program": "VASP 6.6.1, with our DFT code for the band gap and the permittivities, and pydefect 0.10.1 for the correction"}, "notes": ["Charges from +2 to −2 were calculated, in a supercell of 48 atoms whose images lie 10.1 Å apart. There, at one mean-value k-point, away from Γ, VASP relaxed 16 defect structures with PBEsol, and then, with r²SCAN+rVV10, the best at each charge that the defect held. A relaxation stops, often at its first step in the second functional, once it is predicted to gain under 4 meV more in the first or 8 meV in the second, and that gain is counted. One that runs out of steps may have up to 50 meV left. The size correction (after Kumagai and Oba) uses a static permittivity of 5.5 to 14.3 by axis. Of two sites it is on the one that is lowest at a charge of 0, by 0.23 eV in PBEsol. Its other charges were started only there, and on another site its levels may differ.", "VASP then ran HSE06 on three of the defect's structures and on the perfect cell, with the atoms held. Those are the states that were stable in r²SCAN or might become so, and the hybrid hasn't tested any other charge. The valence-band top is the perfect cell's highest level, moved by r²SCAN's step from its k-point to the true top, and the gap of 1.8 eV is HSE06's by our DFT code. These values leave out spin–orbit coupling, which hardly changes the ground state's gap.", "An electron that might trap itself beside it wasn't sought. Only the nearest neighbours are listed, so longer bonds may be left out.", "The remaining notes are on the crystal's structure and ground state.", "The gap in r²SCAN+rVV10 is typically 20 to 30% too narrow, by our tests."], "caution": "The crystal's structure or ground state is in some doubt; see the notes after the results.", "values": {"host_band_gap_eV": 1.79, "stable_charges": [0], "transition_levels": []}, "structure": {"cell": {"a": 5.1, "b": 18.193, "c": 3.596}, "sites": [["Hf", "4c", 0, 0.1742, 0.25], ["S", "4c", 0, 0.7239, 0.25], ["S", "8g", 0.2042, 0.9111, 0.25]], "relaxed_in": "r²SCAN+rVV10", "starting_structure": "a calculated one from the Alexandria database"}, "ground_state": {"method": "r²SCAN+rVV10", "program": "our DFT code", "energy_above_hull_meV_per_atom": 8, "magnetic_order": "none"}, "notes_on_the_results": {"notes": ["The defect is neutral at every Fermi level, with no level found in the gap. No positive state was found to be stable in the gap. No negative state was found to be stable in the gap (though the crossing (0/−2) lies only 0.12 eV inside the conduction band).", "Counting from the valence-band top, the study from r²SCAN+rVV10's energies, in the same gap, has (0/−2) at 1.67 eV.", "At a charge of 0, it has 1 S at 2.23 Å, where S had 1 S at 2.08 Å.", "The remaining notes are on the crystal's structure and ground state.", "The crystal lies 8 meV per atom above another structure of this formula, one from the Materials Project in space group P2_1/m."], "on_the_method": {"known_error": "This sort of defect wasn't checked systematically, but donors' levels deeper than 0.1 eV were 0.3 eV from measured ones on average, and anion vacancies' 0.5 eV."}}, "run_times": {"this_property": ["Our DFT code, r²SCAN single point, 2 runs (8 atoms): 8 s (60 k-points) and 10 s (224 k-points) on 4 vCPUs (AMD EPYC).", "Our DFT code, r²SCAN single point with band energies, 2 runs (8 atoms, 60 k-points): 6 s (bands at 4 k-points) and 10 s (bands at 68 k-points) on 4 vCPUs (AMD EPYC).", "Our DFT code, HSE06 single point with band energies (8 atoms, 96 k-points, bands at 1 k-point): 47 s on 16 vCPUs (AMD EPYC).", "Our DFT code, r²SCAN single point with band energies (8 atoms, 140 k-points, bands at 4 k-points): 5 s on 4 vCPUs (AMD EPYC).", "Our DFT code, r²SCAN DFPT Γ-point phonons, permittivity and Born charges with their ground state (8 atoms, 140 k-points, 480-point k-mesh for the density and further k-points of its own for the field's response): 55 s on 16 vCPUs (AMD EPYC).", "pydefect, finite-size charge corrections, 16 runs: 2 to 3 s each on 4 vCPUs (AMD EPYC), summing to 46 s.", "Its runs, timed or not, include those on the perfect crystal, and the semilocal search for the defect's structures."]}}